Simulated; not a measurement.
{"formula": "CsK2Sn2Br7", "space_group": "Imm2", "property": "Bader charges", "method": {"name": "r²SCAN+rVV10, with Bader's analysis of the density", "program": "our DFT code", "known_error": "In our tests on over 100 crystals, our DFT code's and VASP's mean charges of an element differed by 0.01 e in the median, and by about 0.3 e at most, in perchlorates, where our DFT code's match a calculation with all the electrons."}, "notes": ["Sites are numbered by element in the order of the structure's list, and are given only where an element's atoms differ by 0.05 e or more.", "A Bader charge is not an oxidation state: in a salt it's usually smaller, and in an alloy it also counts how the atoms share the space.", "Our own script averages the atoms' charges, and gives any maximum of the density on a bond between two like atoms of a non-metal or metalloid to those atoms.", "The values leave out spin–orbit coupling.", "The remaining notes are on the crystal's structure and ground state.", "The gap of a halide in r²SCAN+rVV10 is typically 25 to 35% too narrow, by our tests.", "With spin–orbit coupling a gap in r²SCAN+rVV10 is usually too narrow, so it needn't be nearer the real one than the gap without."], "caution": "The crystal's structure or ground state is in some doubt; see the notes after the results.", "values": {"mean_charges_e": {"Cs": 0.89, "K": 0.83, "Sn": 1.15, "Br": -0.69}, "charges_of_unlike_sites_e": {"Br1": -0.65, "Br2": -0.7, "Br3": -0.75, "Br4": -0.65}, "mean_basin_volumes_Å3": {"Cs": 43.6, "K": 20.5, "Sn": 26.0, "Br": 42.9}}, "structure": {"cell": {"a": 6.079, "b": 23.143, "c": 6.325}, "sites": [["Cs", "2a", 0, 0, 0], ["K", "4d", 0, 0.2593, 0.5526], ["Sn", "4d", 0, 0.3805, 1.0008], ["Br", "2b", 0, 0.5, 0.9056], ["Br", "4d", 0, 0.1147, 0.5027], ["Br", "4d", 0, 0.2503, 1.0558], ["Br", "4d", 0, 0.3982, 0.418]], "relaxed_in": "r²SCAN+rVV10", "starting_structure": "a calculated one from the Alexandria database"}, "ground_state": {"method": "r²SCAN+rVV10", "program": "our DFT code", "energy_above_hull_meV_per_atom": 49, "magnetic_order": "none"}, "notes_on_the_results": {"notes": ["The remaining notes are on the crystal's structure and ground state.", "The crystal's relaxation moved far from the starting structure."]}, "run_times": {"this_property": ["Our DFT code, r²SCAN+rVV10 single point with Bader charges (12 atoms, 120 k-points): 39 s on 16 vCPUs (Intel Xeon)."]}}